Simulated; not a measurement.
{"material": "amorphous Zr₀.₇Zn₀.₃O₁.₇ on 4H-SiC", "family": "amorphous insulators on GaN and silicon carbide", "design": {"channel": "4H-SiC", "host": "Zr", "guest": "Zn", "share": 0.3, "nitrogen": 0}, "what": "one cell of amorphous Zr₀.₇Zn₀.₃O₁.₇", "formula": "Zn12Zr28O68", "method": "Quenched from the melt with the learned potential PET-MAD, which also gave the vibrations, and relaxed with its cell in r²SCAN (our DFT code). The gap with vibrations is from one snapshot, so its difference from the gap at rest is noisy. A gap is at Γ. It passes over one filled level for every 20 anions, and up to as many empty ones that are spread over fewer than ten atoms. The optical permittivity is from r²SCAN in VASP.", "check_against_measurements": {"summary": "Barriers for holes were compared with 18 photoemission values from three groups, mostly of simple oxides on GaN. A change of insulator within one group's values was 0.63 eV off, against 1.03 eV for predicting no change, but among the metal oxides alone it was hardly better than predicting no change. Barriers for electrons failed the same check (1.6 eV off, no better than no change), and oxynitrides, the interface's own dipole and the other properties are unchecked.", "properties": {"barrier for holes": {"bar": "missed, with an error in a change of 0.63 eV, where 0.5 was allowed and predicting no change gives 1.03", "least_change_taken_as_resolved": "0.65 eV"}}, "failed": {"barrier for electrons": "an error in a change of 1.63 eV, against a bar of 0.50 and 1.60 for predicting no change"}}, "known_limit": "Against 12 measured cases on GaN and SiC, ten of this method's conduction edges were within about 0.8 eV, as often high as low. MgO's was about 3 eV too low, and that of an oxide of Al and Ti 1.5 eV too high. So a change in the barrier for electrons between insulators was no better than predicting none.", "caveats": ["By our own rule, a cell is partly crystallised if its cations' strongest Bragg peak is over half a perfect crystal's. Glassy ones have 0.15 to 0.4 of it, and some lie between.", "The hybrid's gaps of these glasses can miss those of real films by about 2 eV either way. Silica's is 9.9 eV against a measured 8.9 (Afanas'ev and Stesmans, 2000), and MgO's barriers on GaN are 2.3 eV for holes and 0.1 for electrons, against a measured 1.2 and 2.8 (Supardan and colleagues, 2019)."], "quench_ps": 14.1, "partly_crystallised": false, "density_g_cm3": 5.382, "optical_permittivity_zz": 4.395, "gap_ev": {"r2scan": 3.969, "hse06": 5.128, "dielectric_dependent_pbe0": 5.66, "dielectric_dependent_pbe0_with_vibrations": 5.555}, "cations": {"Zn": {"anions_around": 4.167, "median_bond_angstrom": 1.986}, "Zr": {"anions_around": 6.571, "median_bond_angstrom": 2.133}}, "largest_force_left_ev_angstrom": 0.522, "structure_from_learned_potential": {"lattice_angstrom": [[11.215, 0.0, 0.0], [0.0, 11.215, 0.0], [0.0, 0.0, 11.215]], "sites_fractional": [["O", 0.209, 0.0775, 0.9796], ["O", 0.2751, 0.4255, 0.2162], ["O", 0.0199, 0.5252, 0.135], ["O", 0.0999, 0.6556, 0.4354], ["O", 0.2995, 0.6843, 0.806], ["O", 0.1128, 0.2963, 0.0606], ["Zr", 0.3842, 0.7983, 0.6835], ["Zr", 0.948, 0.4799, 0.9694], ["Zr", 0.7317, 0.4102, 0.1978], ["O", 0.0253, 0.8756, 0.8883], ["Zr", 0.2516, 0.9796, 0.1239], ["O", 0.6064, 0.4807, 0.3658], ["O", 0.3653, 0.205, 0.8039], ["Zr", 0.4814, 0.1592, 0.1574], ["Zr", 0.2132, 0.253, 0.9049], ["O", 0.7396, 0.0028, 0.5156], ["Zn", 0.6085, 0.8696, 0.5094], ["Zr", 0.861, 0.904, 0.1958], ["O", 0.861, 0.0868, 0.7247], ["O", 0.9698, 0.8556, 0.625], ["Zn", 0.7016, 0.6317, 0.3787], ["Zn", 0.2769, 0.235, 0.3436], ["Zr", 0.1084, 0.3904, 0.2199], ["O", 0.5279, 0.5774, 0.8909], ["O", 0.4969, 0.6786, 0.6093], ["O", 0.6961, 0.8245, 0.6565], ["Zr", 0.2694, 0.7168, 0.3613], ["O", 0.2654, 0.8128, 0.0314], ["O", 0.2944, 0.4251, 0.8903], ["O", 0.806, 0.5655, 0.2587], ["Zn", 0.9004, 0.0054, 0.9005], ["O", 0.3033, 0.1129, 0.2338], ["O", 0.1483, 0.699, 0.2227], ["O", 0.1611, 0.3291, 0.4138], ["Zr", 0.4345, 0.4915, 0.2625], ["O", 0.8541, 0.6193, 0.8027], ["Zn", 0.9399, 0.7657, 0.781], ["O", 0.0578, 0.5972, 0.6627], ["O", 0.594, 0.3526, 0.8976], ["Zn", 0.4185, 0.5312, 0.5785], ["O", 0.7785, 0.5191, 0.0164], ["O", 0.8658, 0.3331, 0.0954], ["O", 0.4835, 0.8461, 0.8538], ["Zr", 0.1519, 0.4892, 0.5066], ["Zr", 0.185, 0.5372, 0.7969], ["Zn", 0.097, 0.7567, 0.5798], ["Zn", 0.5318, 0.1991, 0.8648], ["O", 0.1318, 0.1657, 0.7591], ["O", 0.739, 0.9332, 0.877], ["O", 0.9244, 0.8218, 0.3593], ["Zr", 0.8904, 0.5029, 0.6583], ["O", 0.0184, 0.2319, 0.2653], ["Zr", 0.5192, 0.8416, 0.2397], ["Zr", 0.4473, 0.4274, 0.9865], ["O", 0.9605, 0.1776, 0.9136], ["O", 0.6262, 0.2146, 0.4936], ["O", 0.5061, 0.3893, 0.5816], ["O", 0.2798, 0.9516, 0.7305], ["O", 0.5622, 0.4385, 0.1373], ["O", 0.5601, 0.0909, 0.7292], ["O", 0.9883, 0.1224, 0.5099], ["O", 0.852, 0.0436, 0.3189], ["Zr", 0.3803, 0.0858, 0.6744], ["Zn", 0.4597, 0.2675, 0.4769], ["O", 0.4354, 0.6779, 0.2858], ["O", 0.2664, 0.4832, 0.6461], ["O", 0.3408, 0.1442, 0.5066], ["O", 0.9239, 0.7451, 0.1309], ["O", 0.4608, 0.9358, 0.5725], ["Zr", 0.6758, 0.3896, 0.5161], ["O", 0.316, 0.5417, 0.4213], ["Zn", 0.6696, 0.6614, 0.6382], ["Zr", 0.6955, 0.1318, 0.3535], ["O", 0.4403, 0.2965, 0.3086], ["O", 0.8046, 0.5802, 0.5165], ["Zr", 0.6881, 0.4972, 0.8627], ["O", 0.795, 0.3121, 0.3586], ["O", 0.6384, 0.7876, 0.3675], ["O", 0.686, 0.9072, 0.1537], ["O", 0.3357, 0.8814, 0.308], ["Zr", 0.4083, 0.708, 0.9635], ["O", 0.0055, 0.4687, 0.3635], ["O", 0.0829, 0.9253, 0.1469], ["Zr", 0.5938, 0.9294, 0.9858], ["O", 0.8566, 0.3899, 0.8167], ["Zr", 0.963, 0.1872, 0.0949], ["O", 0.6504, 0.2212, 0.2045], ["O", 0.2654, 0.7734, 0.5438], ["O", 0.3893, 0.2612, 0.0397], ["O", 0.6889, 0.4955, 0.6803], ["O", 0.5429, 0.0309, 0.3214], ["Zr", 0.9111, 0.9628, 0.4864], ["Zr", 0.709, 0.9962, 0.7073], ["Zr", 0.0894, 0.7591, 0.0541], ["Zn", 0.1473, 0.9934, 0.8335], ["O", 0.8333, 0.3252, 0.5896], ["Zn", 0.3901, 0.0077, 0.4118], ["O", 0.8796, 0.0305, 0.074], ["O", 0.535, 0.7692, 0.0742], ["O", 0.0332, 0.3769, 0.6008], ["O", 0.4439, 0.975, 0.1124], ["O", 0.5782, 0.1057, 0.9987], ["Zr", 0.9645, 0.2852, 0.4409], ["Zr", 0.9634, 0.2405, 0.7427], ["O", 0.0714, 0.6211, 0.9259], ["Zr", 0.9725, 0.6412, 0.29], ["O", 0.0767, 0.3887, 0.8442], ["O", 0.3821, 0.5703, 0.0781]]}, "structure_after_r2scan": {"lattice_angstrom": [[11.018, 0.1, 0.189], [0.1, 11.135, 0.279], [0.189, 0.279, 11.144]], "sites_fractional": [["O", 0.165, 0.1006, 0.0554], ["O", 0.3131, 0.4583, 0.176], ["O", 0.073, 0.5619, 0.1668], ["O", 0.103, 0.6564, 0.4216], ["O", 0.2889, 0.7002, 0.7747], ["O", 0.1154, 0.3317, 0.0685], ["Zr", 0.393, 0.8026, 0.6539], ["Zr", 0.9516, 0.4095, 0.9787], ["Zr", 0.7325, 0.4077, 0.1922], ["O", 0.0253, 0.8362, 0.871], ["Zr", 0.2367, 0.9635, 0.1667], ["O", 0.6104, 0.4778, 0.3902], ["O", 0.3627, 0.1756, 0.8191], ["Zr", 0.4742, 0.1612, 0.1653], ["Zr", 0.2207, 0.2413, 0.9232], ["O", 0.7821, 0.0145, 0.4909], ["Zn", 0.6392, 0.8869, 0.4806], ["Zr", 0.8444, 0.8964, 0.1804], ["O", 0.879, 0.085, 0.747], ["O", 0.9794, 0.8666, 0.5881], ["Zn", 0.6991, 0.6291, 0.3855], ["Zn", 0.1774, 0.1465, 0.3829], ["Zr", 0.1434, 0.4016, 0.2293], ["O", 0.5088, 0.5897, 0.9095], ["O", 0.5079, 0.6659, 0.6086], ["O", 0.698, 0.8406, 0.6382], ["Zr", 0.2783, 0.7189, 0.3499], ["O", 0.2334, 0.8554, 0.9882], ["O", 0.3108, 0.4082, 0.8766], ["O", 0.8067, 0.5629, 0.2592], ["Zn", 0.9052, 0.9738, 0.8932], ["O", 0.3097, 0.1095, 0.2646], ["O", 0.1822, 0.7747, 0.201], ["O", 0.203, 0.3413, 0.4153], ["Zr", 0.4521, 0.4789, 0.296], ["O", 0.8024, 0.6326, 0.7725], ["Zn", 0.9355, 0.7436, 0.7639], ["O", 0.0434, 0.6022, 0.6696], ["O", 0.5691, 0.3648, 0.9144], ["Zn", 0.4313, 0.5162, 0.6188], ["O", 0.7784, 0.4872, 0.0182], ["O", 0.8895, 0.3248, 0.1403], ["O", 0.4761, 0.8577, 0.8228], ["Zr", 0.1552, 0.4915, 0.5122], ["Zr", 0.1904, 0.5372, 0.8183], ["Zn", 0.1041, 0.7516, 0.5758], ["Zn", 0.5276, 0.2113, 0.8701], ["O", 0.1244, 0.131, 0.8067], ["O", 0.7399, 0.9233, 0.8608], ["O", 0.9068, 0.8157, 0.3418], ["Zr", 0.8787, 0.4967, 0.6574], ["O", 0.0514, 0.243, 0.2827], ["Zr", 0.5204, 0.8411, 0.2212], ["Zr", 0.4157, 0.4477, 0.013], ["O", 0.9494, 0.2199, 0.9512], ["O", 0.6186, 0.1861, 0.5082], ["O", 0.473, 0.3567, 0.5834], ["O", 0.2856, 0.9546, 0.7114], ["O", 0.5569, 0.468, 0.1415], ["O", 0.5771, 0.0851, 0.7477], ["O", 0.0227, 0.1291, 0.4922], ["O", 0.8556, 0.0601, 0.2707], ["Zr", 0.3992, 0.0844, 0.671], ["Zn", 0.3689, 0.2903, 0.467], ["O", 0.4421, 0.6744, 0.2647], ["O", 0.2613, 0.494, 0.6522], ["O", 0.3146, 0.1321, 0.517], ["O", 0.941, 0.7497, 0.1247], ["O", 0.4814, 0.9455, 0.557], ["Zr", 0.6544, 0.3577, 0.5332], ["O", 0.3182, 0.5435, 0.4188], ["Zn", 0.6819, 0.6699, 0.6404], ["Zr", 0.699, 0.1396, 0.3507], ["O", 0.4528, 0.2963, 0.3119], ["O", 0.8092, 0.5917, 0.5175], ["Zr", 0.6731, 0.5016, 0.8702], ["O", 0.7868, 0.3072, 0.3716], ["O", 0.6468, 0.7898, 0.3474], ["O", 0.6795, 0.9015, 0.1169], ["O", 0.3546, 0.8827, 0.3157], ["Zr", 0.3857, 0.738, 0.9347], ["O", 0.0118, 0.4604, 0.3723], ["O", 0.0886, 0.0002, 0.2847], ["Zr", 0.5833, 0.9433, 0.9569], ["O", 0.8604, 0.3932, 0.818], ["Zr", 0.9962, 0.1571, 0.131], ["O", 0.6504, 0.2356, 0.1983], ["O", 0.2707, 0.778, 0.525], ["O", 0.3763, 0.2635, 0.049], ["O", 0.6705, 0.4708, 0.6852], ["O", 0.5605, 0.0277, 0.3086], ["Zr", 0.9566, 0.9675, 0.436], ["Zr", 0.7287, 0.0057, 0.6854], ["Zr", 0.1004, 0.7152, 0.0335], ["Zn", 0.1629, 0.9535, 0.84], ["O", 0.8281, 0.3158, 0.5973], ["Zn", 0.403, 0.0224, 0.4066], ["O", 0.9345, 0.9987, 0.0585], ["O", 0.5086, 0.7848, 0.05], ["O", 0.0327, 0.3718, 0.6042], ["O", 0.4248, 0.9835, 0.1109], ["O", 0.5811, 0.1119, 0.0041], ["Zr", 0.956, 0.2963, 0.4494], ["Zr", 0.9766, 0.2346, 0.7649], ["O", 0.0361, 0.5813, 0.9261], ["Zr", 0.9625, 0.6408, 0.2935], ["O", 0.0961, 0.3669, 0.8373], ["O", 0.2637, 0.605, 0.9875]]}, "run_times": ["r²SCAN and HSE06 on the channel's crystal in our DFT code (8 atoms): 8 s on 16 vCPUs (Intel Xeon).", "melt, quench and vibrations of the glass with PET-MAD, 6 runs (108 atoms): 2,171 to 2,923 s each on 4 vCPUs (AMD EPYC).", "r²SCAN relaxation of the glass in our DFT code, 6 runs (108 atoms): 255 to 839 s each on 16 vCPUs (Intel Xeon).", "levels of the glass in our DFT code, once with HSE06 and twice with dielectric-dependent PBE0, 6 runs (108 atoms): 360 to 700 s each on 16 vCPUs (Intel Xeon).", "melt and quench of the insulator on the channel with PET-MAD, 10 runs (280 atoms): 532 to 2,054 s each on 16 vCPUs (AMD EPYC, Intel Xeon).", "r²SCAN relaxation of the stack in our DFT code, 10 runs (376 atoms): 250 to 514 s each on 16 vCPUs (Intel Xeon)."]}